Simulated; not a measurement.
{"formula": "ZnS", "space_group": "P3m1", "property": "Seebeck coefficient against doping and temperature", "of": {"carriers": "electrons"}, "method": {"name": "Boltzmann equation at a constant relaxation time, on HSE06's bands with spin–orbit coupling, as our own script fitted them to its levels and r²SCAN's", "program": "The DFT code and BoltzTraP2 26.3.1", "known_error": "In our only tests with gaps over 1 eV in r²SCAN, on three oxides and TiCoSb, whose gaps reach 2.2 eV, it fell short of all 14 measured coefficients, typically by a third. Our checks add no k-points between the lines that a note describes, so a value can occasionally be off by several times what they show, above all where many bands cross near an edge, as in a supercell."}, "notes": ["Each mass is that of one parabolic band with as many electrons and the same conductivity or Seebeck coefficient.", "The values without an axis are for grains of all orientations side by side.", "While one sign of carrier conducts, the coefficient depends on how the relaxation time changes with energy, and not on its length. The second set of values has scattering in proportion to the density of states, which in doped crystals missed measurements by more, nearly always falling short, and sometimes had the wrong sign.", "The highest power factor is sought among the dopings of 10¹⁷ to 10²¹ per cm³ that give the coefficient the carriers' own sign, and leave the Fermi level within 0.5 eV of the gap.", "Doping only moves the Fermi level in the static crystal's bands, which is crude at 10²¹ per cm³. Phonon drag and polarons are left out, and whether the crystal can be so doped or so heated isn't calculated.", "The remaining notes are on the crystal's structure and ground state.", "The gap in r²SCAN is typically 20 to 30% too narrow, by our tests."], "structure": {"cell": {"a": 3.809, "c": 43.622}, "sites": [["Zn", "1a", 0, 0, 0], ["Zn", "1a", 0, 0, 0.143], ["Zn", "1a", 0, 0, 0.2861], ["Zn", "1a", 0, 0, 0.5003], ["Zn", "1a", 0, 0, 0.7144], ["Zn", "1b", "1/3", "2/3", 0.0714], ["Zn", "1b", "1/3", "2/3", 0.2145], ["Zn", "1b", "1/3", "2/3", 0.3575], ["Zn", "1b", "1/3", "2/3", 0.6431], ["Zn", "1b", "1/3", "2/3", 0.8572], ["Zn", "1c", "2/3", "1/3", 0.4289], ["Zn", "1c", "2/3", "1/3", 0.5718], ["Zn", "1c", "2/3", "1/3", 0.7858], ["Zn", "1c", "2/3", "1/3", 0.9287], ["S", "1a", 0, 0, 0.0535], ["S", "1a", 0, 0, 0.1966], ["S", "1a", 0, 0, 0.3397], ["S", "1a", 0, 0, 0.5539], ["S", "1a", 0, 0, 0.7679], ["S", "1b", "1/3", "2/3", 0.125], ["S", "1b", "1/3", "2/3", 0.2681], ["S", "1b", "1/3", "2/3", 0.411], ["S", "1b", "1/3", "2/3", 0.6966], ["S", "1b", "1/3", "2/3", 0.9108], ["S", "1c", "2/3", "1/3", 0.4823], ["S", "1c", "2/3", "1/3", 0.6253], ["S", "1c", "2/3", "1/3", 0.8393], ["S", "1c", "2/3", "1/3", 0.9822]], "relaxed_in": "r²SCAN", "starting_structure": "a calculated one from the Materials Project"}, "values": {"net_doping_per_cm3": [1e+18, 1e+19, 1e+20, 1e+21], "seebeck_coefficient_microvolt_per_K": {"300 K": [-284, -111, -30, null], "600 K": [-376, -191, -60, null], "900 K": [-434, -242, -87, null]}, "seebeck_coefficient_with_scattering_by_density_of_states_microvolt_per_K": {"300 K": [-241, -78, -14, null], "600 K": [-326, -144, -30, null], "900 K": [-379, -190, -46, null]}, "seebeck_coefficient_by_axis_microvolt_per_K": {"a": {"300 K": [-291, -117, -31, null], "600 K": [-379, -191, -61, null], "900 K": [-433, -241, -88, null]}, "c": {"300 K": [-268, -95, null, null], "600 K": [-369, -191, null, null], "900 K": [-434, -246, null, null]}}, "conductivity_over_relaxation_time_1e18_per_ohm_m_s": {"300 K": [0.13, 1.2, 10, null], "600 K": [0.12, 1.1, 10, null], "900 K": [0.11, 1.1, 9.7, null]}, "conductivity_over_relaxation_time_by_axis_1e18_per_ohm_m_s": {"a": {"300 K": [0.13, 1.3, 11, null], "600 K": [0.13, 1.2, 11, null], "900 K": [0.12, 1.2, 10, null]}, "c": {"300 K": [0.12, 0.93, null, null], "600 K": [0.097, 0.9, null, null], "900 K": [0.092, 0.89, null, null]}}, "fermi_level_above_the_conduction_band_bottom_eV": {"300 K": [-0.02, 0.07, 0.35, null], "600 K": [-0.1, 0.04, 0.34, null], "900 K": [-0.2, 0.0, 0.32, null]}, "conductivity_mass_in_electron_masses": {"300 K": [0.22, 0.24, 0.28, null], "600 K": [0.24, 0.25, 0.28, null], "900 K": [0.26, 0.26, 0.29, null]}, "seebeck_mass_in_electron_masses": {"300 K": [0.19, 0.19, 0.21, null], "600 K": [0.2, 0.21, 0.22, null], "900 K": [0.21, 0.21, 0.22, null]}, "highest_power_factor_over_relaxation_time_1e10_W_per_m_K2_s": {"300 K": 1.5, "600 K": 4.7, "900 K": 8.4}, "doping_at_that_power_factor_per_cm3": {"300 K": 5e+18, "600 K": 3e+19, "900 K": 4e+19}, "seebeck_coefficient_at_that_power_factor_microvolt_per_K": {"300 K": -151, "600 K": -117, "900 K": -137}, "gap_of_these_bands_eV": 3.37}, "ground_state": {"method": "r²SCAN", "program": "dft", "energy_above_hull_meV_per_atom": 0, "magnetic_order": "none"}, "notes_on_the_results": {"notes": ["The bands are r²SCAN's, corrected by a fit to HSE06's own levels at 35 k-points. Near the edges the fit misses a point that is left out of it by about 2 meV, on average.", "The bands have a gap of 3.37 eV, against a gap of 2.71 eV in r²SCAN with spin–orbit coupling.", "The sums count the calculated bands' states within 1.2 eV of the band edges, with BoltzTraP2's limit on the Fermi function's argument (fd._FD_XMAX) set to 60. For the second set, our script finds the mean squared velocity at each energy in bins of 0.005 meV, on up to eight randomly shifted k-meshes.", "BoltzTraP2 interpolated the bands from 228 k-points that symmetry leaves distinct, and misses further points near the edges by about 2 meV. The crystal's lattice planes lie up to 43.6 Å apart, so each k-point near a band edge was put on a line of 16 across the zone, at right angles to those planes. As a check, the sums were repeated with lines of half as many, and with a Fourier series that is smoother from one line to the next, each time with other random shifts. That changes the given tables of Seebeck coefficients and conductivities by 4% or less, with a coefficient's size taken as at least 86 μV/K and at most 500. Any that it changes by over 5%, or doesn't give, is null, as is an axis's coefficient wherever its conductivity is. So is any mass or power factor that rests on one, or itself changes by over 10%, or whose best doping isn't settled.", "A Seebeck coefficient is also null where the Fermi level would lie over 0.5 eV beyond the gap, which wasn't calculated."]}, "run_times": {"this_property": ["r²SCAN+SOC single point with band energies, 5 runs (28 atoms, 36 k-points): from 41 s (bands at 14 k-points) to 2.0 min (bands at 31 k-points) on 16 vCPUs, summing to 5.4 min.", "Gaussian-process model of a hybrid's correction to the bands, 3 runs: 1 s each on 4 vCPUs (AMD EPYC), summing to 3 s.", "HSE06+SOC single point with band energies, 5 runs (28 atoms, 25 k-points, bands at 6 k-points, light settings): 18 to 29 min each on 16 vCPUs (Intel Xeon), summing to 2.1 h.", "r²SCAN+SOC single point with band energies, 4 runs (28 atoms, 36 k-points, bands at 47 k-points): 1.8 to 6.7 min each on 16 vCPUs (Intel Xeon), summing to 14 min.", "BoltzTraP2, band interpolation and Boltzmann transport, 3 runs (28 atoms, 82 bands): from 3.1 min (120 irreducible k-points) to 12 min (228 irreducible k-points) on 4 vCPUs (AMD EPYC), summing to 22 min.", "Together these used 40 vCPU-hours."]}}